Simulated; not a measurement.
{"formula": "MoCr2Ge", "space_group": "P4_2/mmc", "property": "electric field gradients and quadrupole couplings", "method": {"name": "r²SCAN", "program": "dft", "known_error": "In our tests on 74 crystals, none a known magnet or with a U, 83 quadrupole couplings lay typically 10% from the measured ones, but small ones can be far off, and in four salts with nearly degenerate d orbitals Fe's Mössbauer splittings were mostly 1.6 to 3 times too large."}, "notes": ["The gradients are for atoms at rest. Vzz is the tensor's principal value of largest size. A coupling is the size of eQVzz/h, for the isotope's tabulated quadrupole moment Q (Stone, IAEA, INDC(NDS)-0833, 2021).", "The gradients are those of the magnetic state, whose order, uneven filling of the orbitals or slight distortion can give a site a gradient or an asymmetry that the structure's symmetry forbids. Where it makes a site's atoms differ, the largest is given. An NQR line leaves out the hyperfine field of that order, which would split it.", "The remaining notes are on the crystal's structure and ground state.", "r²SCAN puts the magnetic metals Cr, Fe and Co too low in energy beside many of their compounds, so one that has been made can seem unstable, most of all where that element is among its competing phases.", "r²SCAN can give a metal moments that are too large, or that the real one lacks, and can choose the wrong order."], "caution": "Some of these results are doubtful; see the notes after them.", "structure": {"cell": {"a": 4.756, "c": 4.91}, "sites": [["Mo", "2e", 0, 0, 0.25], ["Cr", "4k", 0.2548, 0.5, 0.5], ["Ge", "2c", 0, 0.5, 0]], "relaxed_in": "r²SCAN", "starting_structure": "a calculated one from the Open Quantum Materials Database"}, "values": {"sites": {"Mo": {"Vzz_1e21_V_per_m2": 3.68, "asymmetry": 0.91, "isotope": "95Mo", "quadrupole_coupling_size_MHz": 1.96, "highest_NQR_line_MHz": 0.525}, "Cr": {"Vzz_1e21_V_per_m2": -1.74, "asymmetry": 0.55, "Vzz_axis": "at right angles to c", "isotope": "53Cr", "quadrupole_coupling_size_MHz": 6.33, "highest_NQR_line_MHz": 3.32}, "Ge": {"Vzz_1e21_V_per_m2": -4.99, "asymmetry": 0.01, "isotope": "73Ge", "quadrupole_coupling_size_MHz": 23.6, "highest_NQR_line_MHz": 3.94}}}, "ground_state": {"method": "r²SCAN", "program": "dft", "energy_above_hull_meV_per_atom": 76, "magnetic_order": "antiferromagnetic"}, "notes_on_the_results": {"notes": ["By Löwdin's projections, Cr's d orbitals hold 5.13 electrons, and dxy + dx²−y² − (dxz + dyz)/2 − dz² is −0.02, with z along the axis of Vzz. These counts move charge from anions to cations, so they compare only between sites with like neighbours, and to about 0.03 electron. A positive imbalance makes Vzz more positive, but uneven p orbitals, which aren't counted, often outweigh it.", "At Mo and Ge, a coarser mesh of k-points may change the gradient by up to a quarter, or by 0.04 × 10²¹ V/m² where it is small.", "Where the asymmetry is near 1, Vzz's sign and axis say little.", "The remaining notes are on the crystal's structure and ground state.", "In its magnetic order, a distortion strains the crystal by up to 0.2%, which is averaged out in the structure that is given."]}, "run_times": {"this_property": ["r²SCAN single point with electric field gradients, 2 runs (8 atoms, spin-polarised): 55 s (1,764 k-points) and 5.0 min (3,564 k-points) on 16 vCPUs.", "r²SCAN single point (8 atoms, 864 k-points, spin-polarised): 86 s on 16 vCPUs (Intel Xeon).", "Together these used 1.9 vCPU-hours."]}}